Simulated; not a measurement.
{"formula": "LaZnSbS", "space_group": "R-3m", "property": "lattice thermal conductivity", "of": {"temperature_K": 600}, "method": {"name": "the phonons' Boltzmann equation with three-phonon, four-phonon and isotope scattering but none by electrons, and wave-like tunnelling between branches, on forces from r²SCAN+rVV10", "program": "The DFT code, phono3py 4.13 and FourPhonon 1.3, with our own scripts for the force constants", "known_error": "In our tests near 300 K, some in PBEsol, crystals that were too anharmonic for this method or had imaginary modes came out at 0.3 to 4 times the measured value."}, "notes": ["The crystal is taken as perfectly ordered, and any mixing of its elements on one kind of site, as in a solid solution, would usually lower the conductivity, and greatly if their masses differ widely.", "The supercells' electrons are smeared by 0.2 eV, which weakens any anomaly that comes from the Fermi surface.", "Wavevectors q are in the reciprocal axes of the conventional cell.", "The values leave out spin–orbit coupling."], "caution": "Some of these results are doubtful; see the notes after them.", "values": {"conductivity_W_per_m_K": null}, "structure": {"cell": {"a": 4.583, "c": 35.09}, "sites": [["La", "6c", 0, 0, 0.1125], ["Zn", "6c", 0, 0, 0.304], ["Sb", "6c", 0, 0, 0.383], ["S", "6c", 0, 0, 0.1965]], "relaxed_in": "r²SCAN+rVV10", "starting_structure": "a calculated one from the Alexandria database"}, "ground_state": {"method": "r²SCAN+rVV10", "program": "dft", "energy_above_hull_meV_per_atom": 66, "magnetic_order": "none"}, "notes_on_the_results": {"notes": ["The conductivity isn't settled, since in displacements as large as thermal motion's at 600 K the cubic forces are 31.4% of the harmonic ones, and we trust force constants of the lattice at rest only up to 30%. Its phonons' widths are on average 5.3% of their frequencies. The fitted force constants give no imaginary phonon.", "The solution itself came to 1.21 W/(m K), as a mean over directions. That and the figures below may be far off, and count as no values. In our tests, crystals that were too anharmonic mostly came out at 0.4 to 0.9 times their measured conductivities, but CuI at 4 times. The force constants were fitted to the forces in 108 randomly displaced supercells, without the long-range forces of Born charges, which need a gap.", "By direction, the solution came to 1.49 W/(m K) in the plane of a and b, and 0.65 along c.", "In r²SCAN+rVV10 the crystal has no gap, or one of under 0.1 eV. Heat that electrons carry, which is most of a good metal's, is left out, and so is their scattering of phonons. In our test, InAs, InSb and black phosphorus, whose calculated gaps are under 0.1 eV, came within 13% of their measured conductivities. Cu, TiC and θ-TaN came within 15% of the lattice's part in published calculations that have that scattering, but W was 4 times as high. Al was about 2 to 3.5 times as high as published even without it. TiN, HfN, TaC and NbC, which were checked for their high values, were 4 to 9 times as high as published lattice parts.", "The heat capacity is 1.54 MJ/(m³ K). In displacements as large as classical thermal motion's, the cubic forces are 31% of the harmonic ones. The strongest bonds set that figure, which says little of a loosely held atom. Over all the modes, most of which carry little heat, the phonons' widths are on average 5.3% of their frequencies. Four-phonon collisions make 15% of the scattering of those that carry the heat.", "Half of the heat is carried by phonons below 40 cm⁻¹, and nine tenths below 96, in a spectrum that reaches 296 and whose widest gap runs from 164 to 200. Half is carried by free paths of over 12 nm, in modes that hold 1.4% of the heat capacity. Half is carried by phonons that are faster than 1.9 km/s, and half by those that live longer than 6.5 ps. These medians follow whichever modes still carry the heat, so more scattering can raise them. Those figures are of the mean over directions. In the worst one, half of the heat is carried by modes that hold 0.24% of the heat capacity, and the carriers' velocities have a median component that way of 1.4 km/s, and their lifetimes a median of 11 ps. In the best, those are 1.1%, 1.4 km/s and 5.9 ps.", "By frequency, in steps of 20 cm⁻¹ from zero, the shares of the heat are 17, 33, 28, 9, 4, 3 and 2%, with 5% above 140. By branch, counted from the lowest at each wavevector, the first 6 carry 24, 25, 18, 9, 6 and 2%, and the other 18 together 17%.", "These are the 8 modes with the largest shares of the heat on this mesh of 1,521 wavevectors, each with its number of equivalent wavevectors, its frequency, speed and lifetime, and their joint share: branch 3 at q = (1/13, 0, 0), ×6, 27 cm⁻¹, 4.1 km/s, 13 ps, 3.5%; branch 3 at q = (0, 1/13, 1/3), ×6, 28 cm⁻¹, 4.0 km/s, 14 ps, 2.8%; branch 3 at q = (0, 0, 1/3), ×2, 12 cm⁻¹, 3.8 km/s, 89 ps, 2.8%; branch 2 at q = (1/13, 0, 0), ×6, 13 cm⁻¹, 2.2 km/s, 33 ps, 2.6%; branch 2 at q = (1/13, 0, 1/3), ×6, 15 cm⁻¹, 2.2 km/s, 35 ps, 2.2%; branch 3 at q = (1/13, 0, 1/3), ×6, 29 cm⁻¹, 4.0 km/s, 9.6 ps, 2.0%; branch 4 at q = (1/13, 1/13, 1/3), ×12, 46 cm⁻¹, 3.7 km/s, 7.2 ps, 1.8%; branch 1 at q = (1/13, 0, 0), ×6, 13 cm⁻¹, 1.9 km/s, 30 ps, 1.7%. The modes nearest Γ also stand for the longer waves that the mesh misses, so their shares, and those of the lowest frequencies, depend on the mesh. The four-phonon rates are sampled at random, so the lifetime and share of a mode that is scattered mostly that way can be far off.", "It would be 18% higher without four-phonon scattering, the same with one isotope of each element, and 2% lower by relaxation times, which treat every collision as resisting the flow. Tunnelling between modes gives 11% of it, or 0.13 W/(m K), which is left out of the shares of the heat above. Our own correction for the longest sound waves, which phono3py's mesh samples poorly, gives 8% of the conductivity. In grains of 100 nm, whose walls scatter every phonon, it is 1.01 W/(m K), or 83% as much. That includes 0.13 W/(m K) of tunnelling, which was calculated again with the walls' scattering added to the modes' widths. Of the heat in those grains, tunnelling aside, half is carried below 46 cm⁻¹ and nine tenths below 107, and the lowest three branches carry 61%. With tunnelling, the conductivity within such a grain is 1.26 W/(m K) along a, 1.26 along b and 0.50 along c. Tunnelling isn't calculated again for the mean values without four-phonon scattering and with one isotope of each element, but is held at 0.13 W/(m K).", "By the fitted force constants, the lowest optical mode at Γ is 33 cm⁻¹, moving the atoms mostly perpendicular to c, with 57% of its kinetic energy on Sb, 31% on Zn and 11% on La; and the lowest mode of the waves that double the cell, at q = (0, 0, 3/2), is 13 cm⁻¹, moving the atoms mostly perpendicular to c, with 37% of its kinetic energy on Sb, 37% on La and 18% on Zn. Under 40 cm⁻¹ the fit can be off by tens of cm⁻¹, and can hide a weak instability. A mode can be low because its atoms are heavy, so these shares needn't show which atom is held most loosely.", "At 600 K its phonons are strongly damped. Heat then also shifts their frequencies, which is left out, and can change the value by a third or more.", "A separate calculation of its harmonic spectrum, by frozen waves, found no imaginary mode at its own wavevectors.", "The remaining notes are on the crystal's structure and ground state.", "The ground state's bands, in r²SCAN+rVV10, touch or overlap only slightly, and that functional can close a real gap."]}, "run_times": {"this_property": ["Drawing of randomly displaced supercells: 1 s on 4 vCPUs (AMD EPYC).", "r²SCAN+rVV10 single point, 112 runs: from 11 s (40 atoms, 12 k-points) to 49 s (40 atoms, 48 k-points) on 16 vCPUs (AMD EPYC), summing to 39 min.", "phono3py and FourPhonon, phonon Boltzmann transport with three-phonon scattering and randomly sampled four-phonon processes, after a fit of force constants to given forces (8 atoms, 1,521 three-phonon q-points): 3.1 min on 16 vCPUs (AMD EPYC).", "Together these used 11 vCPU-hours."]}}